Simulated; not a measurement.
{"formula": "MnCo2", "space_group": "P-3m1", "property": "electric field gradients and quadrupole couplings", "method": {"name": "r²SCAN", "program": "dft", "known_error": "In our tests on 74 crystals, none a known magnet or with a U, 83 quadrupole couplings lay typically 10% from the measured ones, but small ones can be far off, and in four salts with nearly degenerate d orbitals Fe's Mössbauer splittings were mostly 1.6 to 3 times too large."}, "notes": ["The gradients are for atoms at rest. Vzz is the tensor's principal value of largest size. A coupling is the size of eQVzz/h, for the isotope's tabulated quadrupole moment Q (Stone, IAEA, INDC(NDS)-0833, 2021).", "The gradients are those of the magnetic state, whose order, uneven filling of the orbitals or slight distortion can give a site a gradient or an asymmetry that the structure's symmetry forbids. Where it makes a site's atoms differ, the largest is given. An NQR line leaves out the hyperfine field of that order, which would split it.", "The remaining notes are on the crystal's structure and ground state.", "r²SCAN puts the magnetic metals Cr, Fe and Co too low in energy beside many of their compounds, so one that has been made can seem unstable, most of all where that element is among its competing phases.", "r²SCAN can give a metal moments that are too large, or that the real one lacks, and can choose the wrong order.", "r²SCAN's large moments on Mn made several metals' volumes over 5% too large in our tests."], "caution": "Some of these results are doubtful; see the notes after them.", "structure": {"cell": {"a": 4.022, "c": 2.535}, "sites": [["Mn", "1a", 0, 0, 0], ["Co", "2d", "1/3", "2/3", 0.3563]], "relaxed_in": "r²SCAN", "starting_structure": "a calculated one from the Alexandria database"}, "values": {"sites": {"Mn": {"Vzz_1e21_V_per_m2": 0.99, "asymmetry": 0.0, "isotope": "55Mn", "quadrupole_coupling_size_MHz": 7.93, "highest_NQR_line_MHz": 2.38}, "Co": {"Vzz_1e21_V_per_m2": 1.53, "asymmetry": 0.0, "Vzz_axis": "along c (towards a neighbouring Co)", "isotope": "59Co", "quadrupole_coupling_size_MHz": 15.5, "highest_NQR_line_MHz": 3.32}}}, "ground_state": {"method": "r²SCAN", "program": "dft", "energy_above_hull_meV_per_atom": 108, "magnetic_order": "ferromagnetic"}, "notes_on_the_results": {"notes": ["By Löwdin's projections, Co's d orbitals hold 7.73 electrons, and dxy + dx²−y² − (dxz + dyz)/2 − dz² is +0.04, with z along the axis of Vzz. These counts move charge from anions to cations, so they compare only between sites with like neighbours, and to about 0.03 electron. A positive imbalance makes Vzz more positive, but uneven p orbitals, which aren't counted, often outweigh it.", "At Mn, a coarser mesh of k-points may change the gradient by up to a quarter, or by 0.04 × 10²¹ V/m² where it is small.", "The remaining notes are on the crystal's structure and ground state.", "The crystal lies 108 meV per atom above another structure of this formula, one from our own calculations in space group Cmmm."]}, "run_times": {"this_property": ["r²SCAN single point with electric field gradients, 2 runs (3 atoms, spin-polarised): 32 s (11,979 k-points) and 53 s (30,375 k-points) on 16 vCPUs.", "r²SCAN single point (3 atoms, 6,561 k-points, spin-polarised): 54 s on 4 vCPUs (AMD EPYC).", "Together these used 26 vCPU-minutes."]}}